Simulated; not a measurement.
{"formula": "Ag2In2GeSe6", "space_group": "Cc", "property": "relaxed structure and ground state", "method": {"name": "optB88-vdW", "program": "VASP 6.6.1", "in_general": "The crystal is relaxed with density functional theory in VASP, a plane-wave PAW code, using optB88-vdW, a nonlocal van der Waals functional, with spin. DFT starts from a learned potential's guess (PET-MAD or PET-OMat) where that lies near the starting structure, and from the starting structure too where the guess goes far. A few collinear magnetic orders are tried wherever a moment survives, and the relaxation keeps the starting symmetry unless such an order lowers it. All this is at 0 K, for perfectly ordered crystals, without zero-point energy, spin–orbit coupling or a Hubbard U. VASP gives the energies, forces and stresses, and our own optimiser moves the atoms and the cell, with the stress corrected for the finite cutoff."}, "structure": {"cell": {"a": 12.902, "b": 7.613, "c": 12.84, "beta": 109.87}, "sites": [["Ag", "4a", 0, 0.0895, 0], ["Ag", "4a", 0.2081, 0.2902, 0.6731], ["In", "4a", 0.0247, 0.4032, 0.314], ["In", "4a", 0.3405, 0.063, 0.0112], ["Ge", "4a", 0.2756, 0.2364, 0.2525], ["Se", "4a", 0.0158, 0.2612, 0.4998], ["Se", "4a", 0.1941, 0.0079, 0.8089], ["Se", "4a", 0.1953, 0.2677, 0.0578], ["Se", "4a", 0.2337, 0.4852, 0.3439], ["Se", "4a", 0.3946, 0.2367, 0.624], ["Se", "4a", 0.4692, 0.2449, 0.2952]], "relaxed_in": "optB88-vdW", "starting_structure": "a measured one from the Crystallography Open Database", "before_relaxation": {"space_group": "Cc", "cell": {"a": 12.692, "b": 7.492, "c": 12.644, "beta": 109.5}, "sites": [["Ag", "4a", 0, 0.089, 0], ["Ag", "4a", 0.2027, 0.2947, 0.6597], ["In", "4a", 0.0205, 0.408, 0.3071], ["In", "4a", 0.3399, 0.0632, 0.0055], ["Ge", "4a", 0.2725, 0.2355, 0.2483], ["Se", "4a", 0.0091, 0.2639, 0.4894], ["Se", "4a", 0.1941, 0.0089, 0.8058], ["Se", "4a", 0.1966, 0.2661, 0.0553], ["Se", "4a", 0.2254, 0.4864, 0.3328], ["Se", "4a", 0.3925, 0.23, 0.62], ["Se", "4a", 0.4647, 0.2465, 0.294]]}}, "values": {"volume_Å3_per_atom": 26.95, "density_g_per_cm3": 5.55, "formation_energy_eV_per_atom": -0.338, "band_gap_eV": 0.27, "least_direct_gap_eV": 0.27, "magnetic_order": "none"}, "measured": ["Measured at an unlisted temperature: a = 12.692 Å, b = 7.492 Å, c = 12.644 Å and β = 109.50° (Krykhovets et al., Journal of Alloys and Compounds, 1999; COD 1509808). The relaxed volume is 4.7% larger. In the measured cell, the relaxed fractional coordinates put every atom within 0.10 Å of its measured place."], "notes_on_the_results": {"notes": ["Relaxed Ag₂In₂GeSe₆: space group Cc, 22 atoms in the primitive cell, 26.95 Å³ per atom, 5.55 g/cm³", "Neighbours: Ag1 has 5 Se (4 at 2.68 to 2.82 and 1 at 3.39 Å) [distorted AgSe₅ trigonal bipyramid; 1 more Se at 3.98 Å]. Ag2 has 4 Se (1 at 2.71, 2 at 2.72 and 1 at 2.81 Å) [AgSe₄, with angles of 90 to 123°]. In1 and In2 have 4 Se at 2.66 to 2.69 Å [InSe₄, with angles of 90 to 121°]. Ge has 4 Se (3 at 2.37 and 1 at 2.38 Å) [GeSe₄ tetrahedron, angles 105 to 120°]. Se1 and Se5 have 2 In at 2.66 to 2.67 Å and 2 Ag at 2.68 to 2.76 Å. Se2, Se3 and Se6 have 1 Ge at 2.37 Å, 1 In at 2.66 to 2.69 Å and 1 Ag at 2.73 to 2.82 Å. Se4 has 1 Ge at 2.38 Å, 1 In at 2.67 Å and 2 Ag at 2.71 and 3.39 Å. The shortest In–Ge distance is 3.72 Å, Ag–Ge 3.74 Å and In–In 4.00 Å.", "Formation energy: −0.338 eV per atom, from fcc Ag (space group Fm-3m), tetragonal In (space group I4/mmm), Ge (space group Fd-3m) and trigonal Se (space group P3_121).", "Magnetism: no moments survive from a start with parallel spins.", "Band gap (optB88-vdW): 0.27 eV, direct, at Γ."]}, "run_times": {"this_calculation": ["The learned potential PET-MAD, first guess at the structure, which DFT may not use (22 atoms): 12 s on 4 vCPUs (Intel Xeon).", "VASP, optB88-vdW single point, 2 runs (22 atoms): 4.0 min (15 k-points, spin-polarised, light settings) and 4.7 min (32 k-points) on 32 vCPUs (Intel Xeon).", "The learned potential PET-OMat, finite-difference Hessian to precondition DFT's relaxation (22 atoms): 13 s on 4 vCPUs (AMD EPYC).", "VASP, optB88-vdW relaxation (22 atoms, 18 k-points, 4 steps): 12 min on 32 vCPUs (Intel Xeon).", "VASP, optB88-vdW single point with band energies (22 atoms, 32 k-points, bands at 91 k-points): 17 min on 32 vCPUs (Intel Xeon).", "Together these used 20 vCPU-hours."]}}